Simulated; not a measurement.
{"formula": "Pt2GaCrO8", "space_group": "Cmmm", "property": "phonon spectrum", "method": {"name": "harmonic phonons by finite displacements in r²SCAN", "program": "The DFT code for the forces and phonopy 4.13 for the dynamical matrices, with our own scripts for the force constants, their interpolation and the sums", "known_error": "In our tests on crystals that r²SCAN makes magnetic metals, the highest optical frequency at Γ, without any longitudinal shift, was typically 4% from the measured one and at worst 19% (12 crystals), but it gave a stable ferromagnet (hcp Co) a large imaginary mode in two programs. Those tests had phonopy's usual interpolation, and not this one, which hasn't been tested against measurement. It's least sure for the softest sound waves, which it can make too stiff or too soft, and so for the displacements, above all in layers, chains or molecules."}, "notes": ["The force constants are from frozen waves at 6 distinct wavevectors, on a superlattice that is at least 8 Å across.", "The electrons are smeared by 0.15 eV, which weakens any anomaly that comes from the Fermi surface.", "On a superlattice under 10 Å across the displacements may be off by 5% or more, since it has few of the long waves on which they rest.", "The sums over the modes are given whether or not the crystal survives to each temperature, and leave out anharmonicity, thermal expansion, the electrons' part and the spins' part.", "The k-points can move a metal's low modes far: in our tests a denser mesh raised one by half in one metal, and made a large imaginary one real in another.", "An instability that the Fermi surface causes between the calculated wavevectors could be missed, as could a weak one to a uniform strain.", "The Debye temperature is that of a Debye spectrum with the same mean frequency, and can lie far from the usual one, which rests on the sound waves.", "Wavevectors q are in the reciprocal axes of the conventional cell.", "The values leave out spin–orbit coupling.", "The remaining notes are on the crystal's structure and ground state.", "Without a U, r²SCAN can turn an insulating oxide or halide with moments into a metal.", "r²SCAN can give a metal moments that are too large, or that the real one lacks, and can choose the wrong order."], "caution": "Some of these results are doubtful; see the notes after them.", "values": {"has_imaginary_modes": false, "highest_frequency_cm-1": 762, "optical_frequencies_at_gamma_cm-1": [133, 162, 178, 187, 193, 218, 233, 272, 291, 304, 336, 336, 337, 354, 365, 365, 386, 392, 490, 540, 556, 578, 596, 610, 618, 620, 629, 662, 664, 707, 721, 725, 762], "frequencies_at_zone_boundary_cm-1": {"q = (1, 0, 0)": [83, 109, 122, 153, 162, 166, 182, 217, 227, 231, 258, 290, 291, 292, 295, 340, 349, 359, 371, 386, 414, 514, 537, 547, 575, 592, 604, 617, 620, 649, 662, 665, 710, 718, 722, 756], "q = (0, 0, 1/2)": [86, 88, 112, 115, 195, 196, 196, 231, 237, 245, 247, 264, 293, 316, 323, 341, 344, 345, 357, 389, 435, 453, 523, 575, 586, 587, 589, 604, 624, 652, 662, 682, 685, 710, 749, 756], "q = (1, 0, 1/2)": [103, 117, 128, 143, 197, 208, 213, 235, 240, 241, 250, 256, 276, 292, 298, 306, 316, 364, 376, 382, 465, 476, 517, 571, 579, 584, 587, 601, 638, 652, 655, 691, 694, 704, 743, 749], "q = (1/2, 1/2, 0)": [108, 137, 146, 160, 163, 171, 178, 190, 197, 232, 252, 292, 305, 315, 323, 336, 347, 365, 380, 396, 466, 466, 488, 555, 611, 617, 621, 624, 631, 646, 652, 661, 691, 723, 738, 760], "q = (1/2, 1/2, 1/2)": [136, 140, 153, 156, 161, 165, 181, 239, 243, 252, 257, 276, 286, 298, 300, 306, 320, 360, 369, 377, 444, 508, 517, 518, 610, 616, 620, 622, 628, 649, 650, 673, 688, 724, 745, 751]}, "dispersion_cm-1": {"(ζ, 0, 0)": {"ζ = 0": [0, 0, 0, 133, 162, 178, 187, 193, 218, 233, 272, 291, 304, 336, 336, 337, 354, 365, 365, 386, 392, 490, 540, 556, 578, 596, 610, 618, 620, 629, 662, 664, 707, 721, 725, 762], "ζ = 1/2*": [67, 84, 153, 153, 163, 177, 180, 184, 221, 222, 278, 286, 300, 303, 332, 335, 347, 365, 382, 387, 463, 483, 500, 553, 596, 606, 612, 620, 621, 642, 659, 664, 708, 708, 729, 759], "ζ = 1": [83, 109, 122, 153, 162, 166, 182, 217, 227, 231, 258, 290, 291, 292, 295, 340, 349, 359, 371, 386, 414, 514, 537, 547, 575, 592, 604, 617, 620, 649, 662, 665, 710, 718, 722, 756]}, "(0, ζ, 0)": {"ζ = 0": [0, 0, 0, 133, 162, 178, 187, 193, 218, 233, 272, 291, 304, 336, 336, 337, 354, 365, 365, 386, 392, 490, 540, 556, 578, 596, 610, 618, 620, 629, 662, 664, 707, 721, 725, 762], "ζ = 1/2*": [56, 93, 149, 159, 176, 182, 183, 199, 200, 232, 237, 290, 301, 314, 324, 345, 351, 360, 369, 391, 406, 505, 516, 539, 591, 604, 619, 623, 637, 647, 649, 663, 697, 724, 732, 760], "ζ = 1": [83, 109, 122, 153, 162, 166, 182, 217, 227, 231, 258, 290, 291, 292, 295, 340, 349, 359, 371, 386, 414, 514, 537, 547, 575, 592, 604, 617, 620, 649, 662, 665, 710, 718, 722, 756]}, "(0, 0, ζ)": {"ζ = 0": [0, 0, 0, 133, 162, 178, 187, 193, 218, 233, 272, 291, 304, 336, 336, 337, 354, 365, 365, 386, 392, 490, 540, 556, 578, 596, 610, 618, 620, 629, 662, 664, 707, 721, 725, 762], "ζ = 1/4*": [43, 58, 104, 133, 163, 171, 186, 212, 236, 262, 264, 269, 283, 329, 341, 342, 349, 354, 355, 391, 405, 478, 528, 570, 580, 593, 595, 609, 628, 647, 651, 678, 696, 713, 739, 760], "ζ = 1/2": [86, 88, 112, 115, 195, 196, 196, 231, 237, 245, 247, 264, 293, 316, 323, 341, 344, 345, 357, 389, 435, 453, 523, 575, 586, 587, 589, 604, 624, 652, 662, 682, 685, 710, 749, 756]}}, "density_of_states": {"bin_width_cm-1": 40, "percent_of_modes": [0, 1, 3, 7, 8, 6, 7, 9, 9, 6, 1, 3, 3, 4, 3, 11, 7, 5, 6, 0]}, "mean_frequency_cm-1": 413, "mean_frequency_by_element_cm-1": {"Pt": 214, "Ga": 217, "Cr": 308, "O": 500}, "debye_temperature_of_the_mean_frequency_K": 792, "widest_gap_cm-1": 0, "zero_point_energy_meV_per_atom": 76.8, "vibrational_free_energy_meV_per_atom": {"50 K": 77, "100 K": 76, "200 K": 69, "298 K": 56, "600 K": -18, "1000 K": -170}, "vibrational_entropy_J_per_K_mol_atoms": {"50 K": 0.6, "100 K": 3.1, "200 K": 9.6, "298 K": 15.9, "600 K": 30.2, "1000 K": 42.2}, "isochoric_heat_capacity_J_per_K_mol_atoms": {"50 K": 1.7, "100 K": 6.0, "200 K": 13.3, "298 K": 17.7, "600 K": 22.6, "1000 K": 24.1}, "isochoric_specific_heat_at_298_K_J_per_g_K": 0.333, "mean_on_site_force_constant_N_per_m": {"Pt": 740, "Ga": 225, "Cr": 329, "O": 266}, "rms_displacement_along_one_axis_at_298_K_Å": {"Pt": 0.045, "Ga": 0.061, "Cr": 0.054, "O": 0.069}, "rms_displacement_along_one_axis_at_0_K_Å": {"Pt": 0.023, "Ga": 0.036, "Cr": 0.035, "O": 0.051}, "rms_displacement_by_axis_at_298_K_Å": {"Pt": {"a": 0.048, "b": 0.046, "c": 0.04}, "Ga": {"a": 0.069, "b": 0.058, "c": 0.054}, "Cr": {"a": 0.054, "b": 0.058, "c": 0.049}, "O": {"a": 0.076, "b": 0.069, "c": 0.059}}}, "structure": {"cell": {"a": 6.321, "b": 6.376, "c": 6.112}, "sites": [["Pt", "4k", 0, 0, 0.2512], ["Ga", "2b", 0.5, 0, 0], ["Cr", "2c", 0.5, 0, 0.5], ["O", "4i", 0, 0.1949, 0], ["O", "4j", 0, 0.2005, 0.5], ["O", "8o", 0.311, 0, 0.2567]], "relaxed_in": "r²SCAN", "starting_structure": "a calculated one, made by putting other elements into a structure from the Materials Project or the Crystallography Open Database and relaxing it with the learned potential PET-OMat"}, "ground_state": {"method": "r²SCAN", "program": "dft", "energy_above_hull_meV_per_atom": 25, "magnetic_order": "ferromagnetic"}, "notes_on_the_results": {"notes": ["For the interpolation, each force constant is shared among its pair's periodic images, with weights that fall as the seventh power of their distance, and the shares are then adjusted to meet Born and Huang's conditions of rotational invariance and zero stress. That leaves the modes at the superlattice's own wavevectors as they were calculated.", "The zone's boundary is listed only where a wave doubles the cell. The softest mode there has 64% of its kinetic energy on Pt, 18% on Ga and 14% on O, and moves the atoms mostly along a. Ga moves furthest.", "The spectrum has no gap wider than 6 cm⁻¹.", "It's calculated as a metal, without LO–TO splitting, so if the real crystal has a gap, the top of each band of modes may be too low.", "The forces are those of its calculated ferromagnetic order at 0 K.", "The dispersion's lines are in the reciprocal axes of the conventional cell, and run from Γ up to the wave that doubles the primitive cell. A point with * is interpolated, which is least sure for the lowest branches, and can make a real mode imaginary, or an imaginary one real. On a superlattice under 10 Å across, a low mode with * can be off by half or more, as one was in our test of HfVGe."]}, "run_times": {"this_property": ["r²SCAN single point, 57 runs (spin-polarised): from 17 s (12 atoms, 512 k-points) to 1.7 min (24 atoms, 256 k-points) on 16 vCPUs (AMD EPYC), summing to 65 min.", "phonopy, phonon spectrum and thermal properties from given force constants (12 atoms): 2 s on 4 vCPUs (AMD EPYC).", "phonopy, phonon spectrum and thermal properties from given force constants (12 atoms): 3 s on 1 vCPU (Intel Xeon).", "phonopy, phonon density of states from given force constants (12 atoms): 1 s on 1 vCPU (Intel Xeon).", "phonopy, phonon dispersion from given force constants (12 atoms): 1 s on 1 vCPU (Intel Xeon).", "Together these used 17 vCPU-hours."]}}